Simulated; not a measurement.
{"formula": "ZnO", "space_group": "P6_3mc", "property": "point defect", "of": {"defect": "Ta on Zn's site"}, "method": {"name": "HSE06 supercell at one k-point, with the atoms relaxed from where r²SCAN left them after a search in PBEsol, and corrected for its size, with r²SCAN's changes of energy in a larger supercell of 140 atoms", "program": "VASP 6.6.1, with our DFT code for the band gap and the permittivities, and pydefect 0.10.1 for the correction", "known_error": "Twelve levels of V to Ni in five semiconductors, none an oxide or halide, lay 0.2 eV too near the valence band on average and up to 0.75; those tests had no larger supercell, no relaxation in the hybrid and no 4d or 5d guest. This method failed a later check on impurities of many sorts, though it would have passed without the cases in Ge. It missed 11 of 52 measured levels, and we allowed at most a fifth. With each missed one put at a band edge, it was off by 17% of the gap on average, and a guess of mid-gap by 24%. That leaves out 54 more, which it hadn't settled or hadn't been run for. Of the 33 in hosts other than Ge it missed 2, and was off by 9%, against that guess's 24%."}, "notes": ["Charges from +3 to +1 were calculated, in a supercell of 72 atoms whose images lie 9.7 Å apart. There, at one mean-value k-point, away from Γ, VASP relaxed ten defect structures with PBEsol, and then, with r²SCAN, the best at each charge that the defect held. A relaxation stops, often at its first step in the second functional, once it is predicted to gain under 4 meV more in the first or 8 meV in the second, and that gain is counted. One that runs out of steps may have up to 50 meV left. The size correction (after Kumagai and Oba) uses a static permittivity of 8.8 to 9.7 by axis.", "Where Ta has a partly filled d or f shell, its levels are less sure, since its starting structures and spins come from semilocal functionals, and a hybrid too can misplace such a shell.", "Each charge's spin was chosen at a k-point that splits degenerate levels, and in PBEsol unless another came close there, so a higher one may be the true one. Only the nearest neighbours are listed, so longer bonds may be left out.", "Spin–orbit coupling is left out, though it is strong in the 5d shell of Ta, so any level or spin that involves that shell is less sure.", "The remaining notes are on the crystal's structure and ground state.", "The gap of an oxide of Zn, Cd, In or tetravalent Sn in r²SCAN is often half the real one."], "caution": "Some of these results are doubtful; see the notes after them.", "values": {"host_band_gap_eV": 2.53, "stable_charges": null, "transition_levels": [{"charges": "+3/+2", "above_valence_band_eV": null, "below_conduction_band_eV": null}, {"charges": "+2/+1", "above_valence_band_eV": null, "below_conduction_band_eV": null}, {"charges": "+1/0", "above_valence_band_eV": null, "below_conduction_band_eV": null}]}, "structure": {"cell": {"a": 3.235, "c": 5.212}, "sites": [["Zn", "2b", "1/3", "2/3", 0], ["O", "2b", "1/3", "2/3", 0.3795]], "relaxed_in": "r²SCAN", "starting_structure": "a measured one from the Crystallography Open Database"}, "ground_state": {"method": "r²SCAN", "program": "our DFT code", "energy_above_hull_meV_per_atom": 0, "magnetic_order": "none"}, "notes_on_the_results": {"notes": ["VASP then relaxed the perfect cell and two of the defect's structures in HSE06, on the same lattice. The perfect cell's atoms hardly moved. The valence-band top is the perfect cell's highest level, moved by r²SCAN's step from its k-point to the true top, and the gap of 2.5 eV is HSE06's by our DFT code.", "With r²SCAN, VASP also relaxed the states that are stable or nearly so in a larger supercell, of 140 atoms whose images lie 12.4 Å apart, and corrected them likewise. That changed their energies by −0.16 eV at +3. HSE06 wasn't run in that cell, and its energies at those charges are given the same changes.", "As the Fermi level rises through the gap, the defect's charge seems to go from +3 to +2, then +1, then 0. (+3/+2) isn't settled: at a charge of +2, no state was found that holds its electron, but with a calculated band mass of 0.2 free-electron masses that would be bound too tightly for a hydrogen-like model. (+2/+1) isn't settled: at a charge of +2, no state was found that holds its electron, but with a calculated band mass of 0.2 free-electron masses that would be bound too tightly for a hydrogen-like model. (+1/0) isn't settled: at a charge of +1, a further electron may well be held like the one before it, but this method can't show by how much. It isn't known whether the defect can turn negative.", "Counting from the valence-band top, the study from r²SCAN's energies, in the same gap, has (+3/+2) not settled; (+2/+1) not settled; (+1/0) not settled. Not all of that study's levels are settled.", "At a charge of +3, it has 4 O at 1.86 Å, where Zn had 4 O at 1.97 Å.", "In HSE06 some of the charge is in a band at a charge of +2, so that state is left out.", "The defect's own relaxation in HSE06 gained 0.03 eV at +3.", "These further numbers aren't settled. A state at a charge of +2 isn't counted, since some of the charge is in a band. If it is counted, then by HSE06's own states, at +3 and +2, (+3/+2) lies 0.12 eV below the conduction-band bottom. The energy of so spread an electron depends on the cell. At its one k-point, the perfect crystal's lowest empty level lies 0.88 eV above the conduction-band bottom, and the electron gains up to 0.15 eV by exchange with itself.", "HSE06 often makes so wide a gap too narrow, by a few tenths of an eV or, in the widest, by over 2 eV, so levels may lie further from one edge or both than is given, and one just inside the true gap may be missed.", "This defect has settled charges or levels only in r²SCAN, so no other functional confirms them.", "Across a series of dopants on Zn's site in this crystal, r²SCAN and HSE06 mostly agree on the trend of the levels that both give as values. Among 14 dopants, 63 pairs of those levels have the same charges and lie at least 5% of the gap apart in some functional, and both put 62 of these pairs in the same order. That leaves out any level that one of them doesn't settle, on which they may agree less. On whether a dopant can turn positive, negative, both or neither anywhere in the gap, they agree for 13 of the 13 whose stable charges both give. DD-RSH-CAM has too few of those levels to be compared."]}, "run_times": {"this_property": ["Our DFT code, r²SCAN single point (4 atoms, 245 k-points): 4 s on 4 vCPUs (Intel Xeon Platinum 8488C).", "Our DFT code, HSE06 single point with band energies (4 atoms, 405 k-points, bands at 1 k-point): 16 s on 16 vCPUs (AMD EPYC).", "Our DFT code, r²SCAN single point with band energies (4 atoms, 486 k-points, bands at 4 k-points): 6 s on 4 vCPUs (Intel Xeon Platinum 8488C).", "Our DFT code, r²SCAN DFPT Γ-point phonons, permittivity and Born charges with their ground state (4 atoms, 600 k-points, further k-points of its own for the field's response): 44 s on 4 vCPUs (Intel Xeon).", "pydefect, finite-size charge corrections, 15 runs: 1 to 3 s each on 4 vCPUs (AMD EPYC), summing to 30 s.", "Its runs, timed or not, include those on the perfect crystal, and the semilocal search for the defect's structures."]}}